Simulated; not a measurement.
{"formula": "ZrTi2Sb", "space_group": "Cmcm", "property": "relaxed structure and formation energy", "method": {"name": "r²SCAN", "program": "dft", "known_error": "On compounds other than oxides and halides in our tests, it missed measured formation enthalpies by 0.06 eV per atom and volumes by 1.6% on average. Its competing phases and elements may have used any of our builds. Put on one zero, their energies agreed within 0.13 meV per atom in nine of ten, but about one magnetic run in fifty ended in another state."}, "notes": ["A learned potential took the relaxation's first steps, and DFT finished it. No distortion of lower symmetry was looked for, except any that an order of spins or orbitals brings, so the crystal may be unstable against one.", "The values with spin–orbit coupling rest on a further run, with no atom moved and the spins started along c. All the others leave it out.", "The hull is built from a list of measured and predicted phases of these elements, in the same method. Most of those were relaxed by a learned potential and then loosely by DFT, which in a few left the potential's cell as it was.", "In our tests the cohesive energies of 22 transition metals missed by 0.4 eV per atom on average, and a compound carries its elements' errors in proportion.", "The states at the Fermi level are averaged over about 0.1 eV.", "A label such as Ti1 counts that element's sites, in the structure's order.", "The formation energy is relative to ω-Zr (lower in r²SCAN than its usual form), ω-Ti (lower in r²SCAN than its usual form) and rhombohedral Sb.", "Our list of phases has no other structure of this formula, so none was compared.", "r²SCAN can give a metal moments that are too large, or that the real one lacks, and can choose the wrong order."], "values": {"formation_energy_eV_per_atom": -0.577, "energy_above_hull_meV_per_atom": 0, "cohesive_energy_eV_per_atom": 4.98, "band_gap_eV": 0.0, "states_at_fermi_level_per_eV_per_atom": 0.51, "unenhanced_sommerfeld_coefficient_mJ_per_K2_per_mol_of_atoms": 1.2, "density_g_per_cm3": 6.41, "volume_Å3_per_atom": 20.0, "magnetic_order": "antiferromagnetic", "kind_of_order_is_decided_in_this_method": true, "net_moment_μB_per_formula_unit": 0.0, "formation_energy_with_spin_orbit_eV_per_atom": -0.577, "band_gap_with_spin_orbit_eV": 0.0, "states_at_fermi_level_with_spin_orbit_per_eV_per_atom": 0.51, "dimensions_of_bonding": 3, "is_polar": false, "nearest_neighbours_Å": {"Ti–Ti": 2.8, "Ti–Sb": 2.88, "Zr–Sb": 2.93}, "neighbours": {"Zr": "5 Sb (4 at 2.93 and 1 at 2.96 Å), 4 Zr at 3.50 Å and 4 Ti (2 at 3.56 and 2 at 3.57 Å)", "Ti1": "8 Ti (4 at 2.80, 2 at 2.94 and 2 at 2.95 Å), 2 Sb at 2.88 Å and 2 Zr at 3.56 Å", "Ti2": "8 Ti (4 at 2.80 and 4 at 2.94 Å), 2 Sb at 2.88 Å and 2 Zr at 3.57 Å", "Sb": "4 Ti at 2.88 Å and 5 Zr (4 at 2.93 and 1 at 2.96 Å)"}, "shortest_distances_of_other_pairs_Å": {"Sb–Sb": 3.96}, "lowest_mixture_of_other_formulas": [{"formula": "ZrTiSb", "space_group": "I4/mmm", "share_of_atoms": 0.75, "formation_energy_eV_per_atom": -0.729, "structure_is_by_analogy": true}, {"formula": "Ti", "share_of_atoms": 0.25}], "energy_above_that_mixture_meV_per_atom": -30}, "structure": {"cell": {"a": 3.961, "b": 20.368, "c": 3.966}, "sites": [["Zr", "4c", 0, 0.1987, 0.25], ["Ti", "4c", 0, 0.5535, 0.25], ["Ti", "4c", 0, 0.9469, 0.25], ["Sb", "4c", 0, 0.344, 0.25]], "relaxed_in": "r²SCAN", "before_relaxation": {"source": "a calculated one from the Alexandria database", "space_group": "Cmcm", "cell": {"a": 3.952, "b": 20.302, "c": 3.981}, "sites": [["Zr", "4c", 0, 0.1982, 0.25], ["Ti", "4c", 0, 0.5517, 0.25], ["Ti", "4c", 0, 0.9489, 0.25], ["Sb", "4c", 0, 0.3449, 0.25]]}}, "notes_on_the_results": {"notes": ["The relaxed crystal is itself among the listed phases, one from Alexandria."]}, "run_times": {"relaxation_and_ground_state": ["The learned potential PET-MAD, first guess at the structure, which DFT may not use (8 atoms): 15 s on 4 vCPUs (AMD EPYC).", "r²SCAN single point, 8 runs (8 atoms): from 14 s (280 k-points, light settings) to 48 s (280 k-points, spin-polarised, light settings) on 4 vCPUs (AMD EPYC), summing to 3.9 min.", "r²SCAN single point (8 atoms, 560 k-points, spin-polarised): 21 s on 16 vCPUs (AMD EPYC).", "r²SCAN relaxation (8 atoms, 240 k-points, spin-polarised, 6 steps): 21 s on 16 vCPUs (AMD EPYC).", "r²SCAN single point, 2 runs (8 atoms, spin-polarised): 11 s (60 k-points) and 55 s (280 k-points, light settings) on 4 vCPUs (AMD EPYC).", "r²SCAN single point, 3 runs (spin-polarised): from 15 s to 21 s (both of those: 8 atoms, 560 k-points) on 16 vCPUs (AMD EPYC), summing to 52 s.", "r²SCAN relaxation, 3 runs (8 atoms, 240 k-points, spin-polarised): from 21 s (6 steps) to 31 s (7 steps) on 16 vCPUs (AMD EPYC), summing to 79 s.", "r²SCAN single point with band energies (8 atoms, 560 k-points, bands at 270 k-points, spin-polarised): 35 s on 16 vCPUs (AMD EPYC).", "r²SCAN single point with density of states (8 atoms, 100 k-points, 800-point k-mesh for the density of states, spin-polarised): 18 s on 16 vCPUs (AMD EPYC).", "r²SCAN+SOC single point with density of states (8 atoms, 100 k-points, 800-point k-mesh for the density of states): 46 s on 16 vCPUs (AMD EPYC).", "Together these used 94 vCPU-minutes."]}}